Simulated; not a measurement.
{"formula": "BaHgSn", "space_group": "P6_3/mmc", "property": "Bader charges", "method": {"name": "r²SCAN, with Bader's analysis of the density", "program": "our DFT code", "known_error": "In our tests on over 100 crystals, our DFT code's and VASP's mean charges of an element differed by 0.01 e in the median, and by about 0.3 e at most, in perchlorates, where our DFT code's match a calculation with all the electrons."}, "notes": ["A Bader charge is not an oxidation state: in a salt it's usually smaller, and in an alloy it also counts how the atoms share the space.", "Our own script averages the atoms' charges, and gives any maximum of the density on a bond between two like atoms of a non-metal or metalloid to those atoms.", "Electrons between the atoms, as in an electride, count as an atom's unless the density has a maximum there.", "The values leave out spin–orbit coupling."], "values": {"mean_charges_e": {"Ba": 1.33, "Hg": -0.67, "Sn": -0.66}, "mean_basin_volumes_Å3": {"Ba": 30.0, "Hg": 33.8, "Sn": 38.8}}, "structure": {"cell": {"a": 4.944, "c": 9.69}, "sites": [["Ba", "2a", 0, 0, 0], ["Hg", "2c", "1/3", "2/3", 0.25], ["Sn", "2d", "1/3", "2/3", 0.75]], "relaxed_in": "r²SCAN", "starting_structure": "a measured one from the Crystallography Open Database"}, "ground_state": {"method": "r²SCAN", "program": "our DFT code", "energy_above_hull_meV_per_atom": 0, "magnetic_order": "none"}, "run_times": {"this_property": ["Our DFT code, r²SCAN single point with Bader charges (6 atoms, 500 k-points): 11 s on 4 vCPUs (AMD EPYC)."]}}